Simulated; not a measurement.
{"formula": "CoNiSn6", "space_group": "C2/m", "property": "relaxed structure and formation energy", "method": {"name": "r²SCAN", "program": "dft", "known_error": "On alloys and other crystals with few anions or none in our tests, it missed measured formation enthalpies by 0.05 eV per atom and volumes by 1.5% on average. Its competing phases and elements may have used any of our builds. Put on one zero, their energies agreed within 0.13 meV per atom in nine of ten, but about one magnetic run in fifty ended in another state."}, "notes": ["The values with spin–orbit coupling rest on a further run, with no atom moved. All the others leave it out.", "The hull is built from a list of measured and predicted phases of these elements, in the same method. Most of those were relaxed by a learned potential and then loosely by DFT, which in a few left the potential's cell as it was.", "In our tests the cohesive energies of 22 transition metals missed by 0.4 eV per atom on average, and a compound carries its elements' errors in proportion.", "The states at the Fermi level are averaged over about 0.1 eV.", "A label such as Sn1 counts that element's sites, in the structure's order.", "Our list of phases has no other structure of this formula, so none was compared.", "r²SCAN puts the magnetic metals Cr, Fe and Co too low in energy beside many of their compounds, so one that has been made can seem unstable, most of all where that element is among its competing phases. In our tests, the formation energies of CoSb, Co₂P, Zr₂Co, HfCo₂, FeGe, FeSi and Cr₃Si lay about 0.1 to 0.2 eV per atom above measured ones, but those of Pt's alloys with Cr or Fe (CrPt₃, FePt, FePt₃ and Fe₃Pt) lay about as far below. r²SCAN puts grey tin, the reference for Sn, about 0.1 eV per atom too far below white tin, the metal (against the real difference in Mehl et al., arXiv:2010.07168). So a metal's formation energy can be about 0.1 eV too high for each Sn atom, as our fit to measured intermetallics also finds, with a wide scatter. That changes its energy above the hull only where elemental Sn is a competing phase."], "values": {"formation_energy_eV_per_atom": 0.041, "energy_above_hull_meV_per_atom": 93, "cohesive_energy_eV_per_atom": 3.58, "band_gap_eV": 0.0, "states_at_fermi_level_per_eV_per_atom": 0.33, "unenhanced_sommerfeld_coefficient_mJ_per_K2_per_mol_of_atoms": 0.79, "density_g_per_cm3": 7.81, "volume_Å3_per_atom": 22.06, "magnetic_order": "none", "formation_energy_with_spin_orbit_eV_per_atom": 0.044, "band_gap_with_spin_orbit_eV": 0.0, "states_at_fermi_level_with_spin_orbit_per_eV_per_atom": 0.34, "dimensions_of_bonding": 3, "is_polar": false, "nearest_neighbours_Å": {"Co–Sn": 2.6, "Ni–Sn": 2.61}, "neighbours": {"Co": "8 Sn (2 at 2.60, 4 at 2.69 and 2 at 2.70 Å) [cube]", "Ni": "8 Sn (2 at 2.61, 2 at 2.70 and 4 at 2.72 Å) [cube]", "Sn1": "1 Co at 2.70 Å, 2 Ni at 2.72 Å and 6 Sn at 3.08 to 3.16 Å", "Sn2": "1 Co at 2.60 Å, 1 Ni at 2.61 Å (Co–Sn–Ni 178°) and 6 Sn (3 at 3.06, 1 at 3.08 and 2 at 3.09 Å)", "Sn3": "2 Co at 2.69 Å, 1 Ni at 2.70 Å and 6 Sn (3 at 3.06, 1 at 3.08 and 2 at 3.12 Å)"}, "lowest_mixture_of_other_formulas": [{"formula": "Sn", "share_of_atoms": 0.625}, {"formula": "NiSn", "space_group": "P6_3/mmc", "share_of_atoms": 0.25, "formation_energy_eV_per_atom": -0.21}, {"formula": "Co", "share_of_atoms": 0.125}], "energy_above_that_mixture_meV_per_atom": 93}, "structure": {"cell": {"a": 12.929, "b": 4.422, "c": 7.658, "beta": 126.28}, "sites": [["Co", "2a", 0, 0, 0], ["Ni", "2d", 0, 0.5, 0.5], ["Sn", "4i", 0.0879, 0, 0.4201], ["Sn", "4i", 0.2494, 0, 0.2441], ["Sn", "4i", 0.4165, 0, 0.0823]], "relaxed_in": "r²SCAN", "before_relaxation": {"source": "a calculated one from the Alexandria database", "space_group": "P-1", "cell": {"a": 5.762, "b": 6.117, "c": 6.782, "alpha": 67.66, "beta": 65.62, "gamma": 62.82}, "sites": [["Co", "1a", 0, 0, 0], ["Ni", "1h", 0.5, 0.5, 0.5], ["Sn", "2i", 0.0369, 0.7595, 0.744], ["Sn", "2i", 0.2778, 0.5877, 0.2093], ["Sn", "2i", 0.4145, 0.0868, 0.7169]]}}, "notes_on_the_results": {"notes": ["DFT reaches this structure both by itself and after a learned potential has taken the relaxation's first steps. No distortion of lower symmetry was looked for, except any that an order of spins or orbitals brings, so the crystal may be unstable against one.", "The crystal's relaxation began in space group P-1 with 8 atoms in the primitive cell, and ended within 0.03 Å of the higher symmetry of space group C2/m.", "The formation energy is relative to ferromagnetic fcc Co (lower in r²SCAN than its usual form), ferromagnetic fcc Ni and grey Sn.", "No lower state came from starting with parallel or opposed spins."]}, "run_times": {"relaxation_and_ground_state": ["The learned potential PET-OMat, first guess at the structure, which DFT may not use (8 atoms): 9 s on 4 vCPUs (AMD EPYC).", "r²SCAN single point, 6 runs (8 atoms): from 18 s (200 k-points, light settings) to 31 s (60 k-points, spin-polarised) on 4 vCPUs (Intel Xeon), summing to 2.4 min.", "r²SCAN single point, 7 runs (spin-polarised, light settings): from 8 s (8 atoms, 200 k-points) to 32 s (16 atoms, 96 k-points) on 16 vCPUs, summing to 2.2 min.", "r²SCAN relaxation, 6 runs (8 atoms): from 13 s (90 k-points, 3 steps) to 60 s (210 k-points, 16 steps) on 16 vCPUs, summing to 3.0 min.", "r²SCAN single point with band energies (8 atoms, 288 k-points, bands at 709 k-points): 42 s on 16 vCPUs (Intel Xeon).", "r²SCAN single point with density of states (8 atoms, 120 k-points, 960-point k-mesh for the density of states): 9 s on 16 vCPUs (AMD EPYC).", "r²SCAN+SOC single point with density of states (8 atoms, 120 k-points, 960-point k-mesh for the density of states): 47 s on 16 vCPUs (AMD EPYC).", "Together these used 2.0 vCPU-hours."]}}